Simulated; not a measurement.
{"formula": "In7Sn3Bi2", "space_group": "P2/m", "property": "electric field gradients and quadrupole couplings", "method": {"name": "r²SCAN", "program": "dft", "known_error": "In our tests on 74 crystals, 83 quadrupole couplings of various elements lay typically 10% from the measured ones, and within 25% four times in five, though small ones can be far off."}, "notes": ["The gradients are for atoms at rest. Vzz is the tensor's principal value of largest size. A coupling is the size of eQVzz/h, for the isotope's tabulated quadrupole moment Q (Stone, IAEA, INDC(NDS)-0833, 2021, and for Bi arXiv:2503.19488). A site's number counts its element's sites in the structure's order. The gradients are calculated with harder PAW data than usual, which can change the gradients at elements other than Bi by about a tenth.", "Spin–orbit coupling is left out, which can move the gradients at and beside In, Sn and Bi. In our tests it moved some heavy elements' by next to nothing, and Bi's in Bi₂Se₃ by over half.", "The remaining notes are on the crystal's structure and ground state.", "r²SCAN puts grey tin, the reference for Sn, about 0.1 eV per atom too far below white tin, the metal (against the real difference in Mehl et al., arXiv:2010.07168). So a metal's formation energy can be about 0.1 eV too high for each Sn atom, as our fit to measured intermetallics also finds, with a wide scatter. That changes its energy above the hull only where elemental Sn is a competing phase."], "caution": "Some of these results are doubtful; see the notes after them.", "structure": {"cell": {"a": 5.904, "b": 3.243, "c": 17.704, "beta": 87.72}, "sites": [["In", "1a", 0, 0, 0], ["In", "2n", 0.2133, -0.5, 0.8455], ["In", "2m", 0.2848, 0, 0.1558], ["In", "2n", 0.2516, 0.5, 0.4853], ["Sn", "1e", 0.5, 0.5, 0], ["Sn", "2m", 0.2678, 0, 0.3296], ["Bi", "2n", 0.233, 0.5, 0.6691]], "relaxed_in": "r²SCAN", "starting_structure": "a calculated one from the Alexandria database"}, "values": {"sites": {"In1": {"Vzz_1e21_V_per_m2": null}, "In2": {"Vzz_1e21_V_per_m2": 3.06, "asymmetry": 0.52, "isotope": "115In", "quadrupole_coupling_size_MHz": 57.2, "highest_NQR_line_MHz": 9.31}, "In3": {"Vzz_1e21_V_per_m2": 2.5, "asymmetry": 0.61, "isotope": "115In", "quadrupole_coupling_size_MHz": 46.6, "highest_NQR_line_MHz": 7.52}, "In4": {"Vzz_1e21_V_per_m2": -6.44, "asymmetry": 0.15, "isotope": "115In", "quadrupole_coupling_size_MHz": 120, "highest_NQR_line_MHz": 20.0}, "Sn1": {"Vzz_1e21_V_per_m2": 3.97, "asymmetry": 0.07}, "Sn2": {"Vzz_1e21_V_per_m2": -11.3, "asymmetry": 0.67}, "Bi": {"Vzz_1e21_V_per_m2": -25.6, "asymmetry": 0.38, "Vzz_axis": "along c (towards a neighbouring In)", "isotope": "209Bi", "quadrupole_coupling_size_MHz": 262, "highest_NQR_line_MHz": 43.1}}}, "ground_state": {"method": "r²SCAN", "program": "dft", "energy_above_hull_meV_per_atom": 103, "magnetic_order": "none"}, "notes_on_the_results": {"notes": ["In 10²¹ V/m², Vzz comes out as +1.37 (asymmetry 0.52) at In1. That isn't given as a value, since it changes much with the k-points.", "At Bi, a coarser mesh of k-points changes the gradient by 10%.", "By Löwdin's projections, Bi's p orbital along the axis of Vzz holds 1.08 electrons, and the two across it 0.99 each on average. These counts move charge from anions to cations, so they compare only between sites with like neighbours, and to about 0.03 electron. In our tests an imbalance of under 0.2 electron followed the gradient poorly.", "At In2, In3, In4, Sn1 and Sn2, a coarser mesh of k-points may change the gradient by up to a quarter, or by 0.04 × 10²¹ V/m² where it is small.", "The remaining notes are on the crystal's structure and ground state.", "Started from a learned potential's guess instead, DFT relaxes the crystal into another form, with space group P2/m and 28.37 Å³ per atom, which is 4 meV per atom lower."]}, "run_times": {"this_property": ["r²SCAN single point with electric field gradients, 2 runs (12 atoms, 800 eV cutoff): 42 s (240 k-points) and 88 s (540 k-points) on 16 vCPUs (AMD EPYC).", "r²SCAN single point (12 atoms, 252 k-points): 25 s on 16 vCPUs (AMD EPYC).", "Together these used 41 vCPU-minutes."]}}